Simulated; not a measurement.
{"formula": "LaIrIn2", "space_group": "Cmcm", "property": "dilute substitutional solute", "of": {"solute": "Sn"}, "method": {"name": "r²SCAN supercell, relaxed in a fixed cell and corrected for its strain", "program": "dft", "known_error": "In pure non-magnetic metals, plain r²SCAN missed 22 measured heats of solution by 0.13 eV on average and up to 0.5, 32 changes of volume by 0.6 Å³ and up to 3.8, with transition metals' the worst, and 18 bindings with a vacancy by 0.07 eV and up to 0.2, and all three heats at saturation were 0.3 to 0.7 eV too high; no compound was checked."}, "notes": ["One atom of Sn took the place of one of In or La or Ir in a supercell of 48 atoms that repeats every 10.3 Å, and the atoms were relaxed in the fixed cell. Each of three unlike sites was calculated.", "The values leave out spin–orbit coupling."], "values": {"replaces": "In", "heat_of_solution_from_its_element_eV": -0.45, "chemical_potential_of_the_replaced_atom_for_that_heat_from_its_element_eV": -0.48, "heat_of_solution_at_saturation_eV": 0.22, "change_of_volume_Å3_per_solute_atom": 0.2}, "structure": {"cell": {"a": 4.465, "b": 10.285, "c": 8.14}, "sites": [["La", "4c", 0, 0.0648, 0.25], ["Ir", "4c", 0, 0.7865, 0.25], ["In", "8f", 0, 0.3504, 0.051]], "relaxed_in": "r²SCAN", "starting_structure": "a calculated one from the Materials Project"}, "ground_state": {"method": "r²SCAN", "program": "dft", "energy_above_hull_meV_per_atom": 0, "magnetic_order": "none"}, "notes_on_the_results": {"notes": ["Its heat of solution on In is −0.45 eV, counted from grey Sn (space group Fd-3m), so dissolving it gives off heat. That is for the growth of the host that favours the solute most, with a chemical potential, counted from the element at 0 K, of −0.48 eV for In, in equilibrium with solid LaIrIn from Alexandria. The heat would be 0.43 eV on La and 0.50 eV on Ir, in the growth that favours each. So those differences needn't be site preferences. The Sn prefers the site of In to that of La by 1.04 eV where the host is grown poorest in In, the site of In to that of La by 0.72 eV where it is poorest in La, and the site of In to that of Ir by 0.82 eV where it is poorest in Ir. At saturation the heat on In is 0.22 eV, with chemical potentials, counted from the elements at 0 K, of −0.54 eV for Sn and −0.35 eV for In, in equilibrium with solid La₅Ir₆In₁₁ (structure by analogy), solid La₃IrIn₃Sn₂ (structure by analogy) and solid LaIrSn from the Materials Project. That heat depends on how stable solid La₅Ir₆In₁₁ and solid La₃IrIn₃Sn₂ really are, for which only a predicted structure was used. The higher the heat at saturation, the less dissolves. r²SCAN puts grey tin about 0.1 eV too low beside the metal, which raises a heat that is counted from it.", "With the Sn on In, relaxing moves the nearest atoms: 3 Ir by 0.07 Å inwards; 4 In by 0.03 Å outwards on average; 1 La by 0.01 Å inwards. The Sn ends 0.02 Å off the site, and as nearest neighbours has 3 Ir at 2.77 Å, 4 In at 3.19 to 3.27 Å and 1 La at 3.37 Å. By the cell's stress and the host's bulk modulus, each atom of Sn would hardly change the crystal's volume, by 0.2 Å³. This state has no moments, and no run started with one on the solute.", "On La the Sn would change the volume by −8.4 Å³, and has 3 Ir at 2.75 to 2.95 Å and 6 In at 3.27 to 3.40 Å. On Ir it would change the volume by +17.2 Å³, and has 6 In at 2.97 to 3.01 Å and 3 La at 3.15 to 3.32 Å.", "No site between the atoms was calculated. Each cell was relaxed again after the Sn had been pushed 0.3 Å off its place, so that no symmetry could hold it. That gained no more than 0.02 eV. A lower form may still have been missed. Zero-point motion and the entropy of vibrations are left out."]}, "run_times": {"this_property": ["Choice of a supercell: 4 s on 16 vCPUs (AMD EPYC).", "r²SCAN single point, 9 runs: from 38 s (8 atoms, 864 k-points) to 2.8 min (48 atoms, 144 k-points) on 16 vCPUs (AMD EPYC), summing to 11 min.", "r²SCAN relaxation in a fixed cell, 9 runs (48 atoms, 16 k-points): from 27 s (4 steps) to 75 s (5 steps) on 16 vCPUs (AMD EPYC), summing to 7.5 min.", "Together these used 5.0 vCPU-hours.", "Its runs, timed or not, include those on the perfect crystal, but not any shared ones behind its elements' energies and its competing phases."]}}